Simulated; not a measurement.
{"formula": "BaZn3V2O8(OH)2", "space_group": "R-3m", "property": "electric field gradients and quadrupole couplings", "method": {"name": "r²SCAN", "program": "dft", "known_error": "In our tests on 74 crystals, 83 quadrupole couplings of various elements lay typically 10% from the measured ones, and within 25% four times in five, though small ones can be far off."}, "notes": ["The gradients are for atoms at rest. Vzz is the tensor's principal value of largest size. A coupling is the size of eQVzz/h, for the isotope's tabulated quadrupole moment Q (Stone, IAEA, INDC(NDS)-0833, 2021). A site's number counts its element's sites in the structure's order.", "Our tests had no ²H. Where water or a CH₃, NH₃ or NH₄ group turns, a measured coupling is an average, and can be far smaller.", "The remaining notes are on the crystal's structure and ground state.", "In our tests on thirteen oxides of pentavalent V, the gap in r²SCAN was from 13% narrower than the measured one to 30% wider, and more often wider."], "caution": "Some of these results are doubtful; see the notes after them.", "structure": {"cell": {"a": 5.941, "c": 20.941}, "sites": [["Ba", "3a", 0, 0, 0], ["Zn", "9d", 0.5, 0, 0.5], ["V", "6c", 0, 0, 0.4121], ["O", "6c", 0, 0, 0.2102], ["O", "6c", 0, 0, 0.3326], ["O", "18h", 0.1607, 0.8393, 0.562], ["H", "6c", 0, 0, 0.2577]], "relaxed_in": "r²SCAN", "starting_structure": "a measured one from the Crystallography Open Database"}, "values": {"sites": {"Ba": {"Vzz_1e21_V_per_m2": -17.3, "asymmetry": 0.0, "isotope": "137Ba", "quadrupole_coupling_size_MHz": 98.8, "highest_NQR_line_MHz": 49.4}, "Zn": {"Vzz_1e21_V_per_m2": -8.68, "asymmetry": 0.22, "isotope": "67Zn", "quadrupole_coupling_size_MHz": 25.6, "highest_NQR_line_MHz": 7.6}, "V": {"Vzz_1e21_V_per_m2": -0.35, "asymmetry": 0.0, "Vzz_axis": "along c (towards a neighbouring O)", "isotope": "51V", "quadrupole_coupling_size_MHz": 0.442, "highest_NQR_line_MHz": 0.095}, "O1": {"Vzz_1e21_V_per_m2": 8.36, "asymmetry": 0.0, "isotope": "17O", "quadrupole_coupling_size_MHz": 5.17, "highest_NQR_line_MHz": 1.55}, "O2": {"Vzz_1e21_V_per_m2": 1.73, "asymmetry": 0.0, "isotope": "17O", "quadrupole_coupling_size_MHz": 1.07, "highest_NQR_line_MHz": 0.322}, "O3": {"Vzz_1e21_V_per_m2": 2.9, "asymmetry": 1.0, "isotope": "17O", "quadrupole_coupling_size_MHz": 1.79, "highest_NQR_line_MHz": 0.475}, "H": {"Vzz_1e21_V_per_m2": 2.82, "asymmetry": 0.0, "isotope": "2H", "quadrupole_coupling_size_MHz": 0.195, "highest_NQR_line_MHz": 0.146}}}, "ground_state": {"method": "r²SCAN", "program": "dft", "energy_above_hull_meV_per_atom": 0, "magnetic_order": "none"}, "notes_on_the_results": {"notes": ["By Löwdin's projections, V's d orbitals hold 3.27 electrons, and dxy + dx²−y² − (dxz + dyz)/2 − dz² is −0.08, with z along the axis of Vzz. These counts move charge from anions to cations, so they compare only between sites with like neighbours, and to about 0.03 electron. A positive imbalance makes Vzz more positive, but uneven p orbitals, which aren't counted, often outweigh it.", "Where the asymmetry is near 1, Vzz's sign and axis say little."]}, "run_times": {"this_property": ["r²SCAN single point with electric field gradients (18 atoms, 196 k-points): 13 s on 4 vCPUs (AMD EPYC).", "r²SCAN single point (18 atoms, 196 k-points): 19 s on 4 vCPUs (AMD EPYC).", "Together these used 2.1 vCPU-minutes."]}}